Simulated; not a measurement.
{"formula": "Cr3SBr7", "space_group": "P3m1", "property": "refractive index and optical absorption", "method": {"name": "r²SCAN+U+rVV10 by independent particles, moved to HSE06's gap, without excitons, local fields, phonons or spin–orbit coupling", "program": "dft", "known_error": "We have no test on magnets, and in our tests on 54 other crystals with direct gaps over 1.2 eV, it missed the refractive index measured below the gap by 3% on average."}, "notes": ["In a magnet one shift for all transitions is crude, and those within an ion's own shell, which colour many such crystals, are missing. Local fields would lower the index and the absorption most for light polarised perpendicular to its layers. In our tests on four layered semiconductors, that index less the one within the layers was 0.2 to 0.6 too high, so a large birefringence may be half the real one, and a small one many times too small or of the wrong sign.", "The onsets share the error of HSE06's gap. In our tests on 44 magnetic insulators of 3d metals, HSE06 missed the measured gap, mostly an edge of absorption, by 0.7 eV on average, and was usually too wide.", "Coordinates of k are in the reciprocal axes of the conventional cell.", "The remaining notes are on the crystal's structure and ground state.", "In our tests on five chlorides and bromides, the gap in r²SCAN with a U was up to 1.5 eV too narrow.", "r²SCAN+U+rVV10 can choose the wrong magnetic order, or give one to a crystal that really has none."], "structure": {"cell": {"a": 7.228, "c": 6.043}, "sites": [["Cr", "3d", 0.1611, 0.8389, 0], ["S", "1a", 0, 0, 0.2031], ["Br", "1b", "1/3", "2/3", 0.7552], ["Br", "3d", 0.4972, 0.5028, 0.2317], ["Br", "3d", 0.8371, 0.1629, 0.7557]], "relaxed_in": "r²SCAN+U+rVV10 (U = 1 eV on Cr)", "starting_structure": "a calculated one, made by putting other elements into a structure from the Materials Project or the Crystallography Open Database and relaxing it with the learned potential PET-OMat"}, "values": {"refractive_index_at_long_wavelengths": 2.28, "electronic_permittivity": 5.18, "refractive_index_at_589_nm": 2.46, "refractive_index_at_589_nm_by_polarisation": {"across c": 2.51, "along c": 2.34}, "birefringence_at_long_wavelengths": 0.132, "birefringence_at_589_nm": 0.178, "abbe_number": null, "onset_of_direct_absorption_at_1_per_μm_eV": 2.78, "onset_above_band_gap_eV": 0.24, "onset_of_direct_absorption_at_10_per_μm_eV": 2.88, "direct_absorption_at_589_nm_per_μm": 0, "efficiency_of_an_ideal_solar_cell_0.5_μm_thick_by_direct_absorption_percent": 6.9}, "ground_state": {"method": "r²SCAN+U+rVV10", "program": "dft", "energy_above_hull_meV_per_atom": 24, "magnetic_order": "ferromagnetic"}, "notes_on_the_results": {"notes": ["Every transition is moved up by 0.94 eV, which makes the least direct gap 2.72 eV, as in HSE06. The band gap in HSE06 is 2.54 eV, and without phonons nothing is absorbed between the two.", "The transition across r²SCAN+U+rVV10's least direct gap, at a point near k = (0.39, 0.22, 0), is weak: its Kane energy 2|p|²/m is 0.02 eV, as a mean over polarisations (0.01 across c and 0.04 along c). The first transition at that point whose mean Kane energy is 1 eV or more lies 1.36 eV higher.", "The polarisations' onsets lie close together: their spread, from where one reaches 1 per μm to where all do, is 0.02 eV.", "Up to 10 eV, the mean ε₂, smoothed by 0.1 eV, has peaks of 4.6 at 3.5 eV, 3.8 at 4.3 eV and 7.3 at 5.3 eV.", "The mean index rises by 0.2115 from 656 to 486 nm, for an Abbe number of 6.9, which doesn't count, since the crystal absorbs at or near those wavelengths.", "Sunlight (AM1.5G) offers 5.7 mA/cm² above the band gap of 2.54 eV, of which a film 500 nm thick on a mirror, with no reflection at its front, absorbs 3.4 by direct transitions. With only the radiative loss of a perfect absorber with that gap, a film's efficiency would be 6.9%."]}, "run_times": {"this_property": ["HSE06 single point with band energies (11 atoms, 36 k-points, bands at 6 k-points, spin-polarised): 78 s on 16 vCPUs (Intel Xeon).", "r²SCAN+U+rVV10 single point with independent-particle optics (11 atoms, 150 k-points, 119 bands, k·p interpolation between the k-points, spin-polarised): 24 s on 16 vCPUs (AMD EPYC).", "r²SCAN+U+rVV10 single point with independent-particle optics (11 atoms, 150 k-points, 1 k-point for the optics, 35 empty bands, spin-polarised): 36 s on 16 vCPUs (Intel Xeon).", "Together these used 37 vCPU-minutes."]}}